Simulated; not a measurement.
{"formula": "Zr2Cr3Fe", "space_group": "C2/m", "property": "electric field gradients and quadrupole couplings", "method": {"name": "r²SCAN", "program": "dft", "known_error": "In our tests on 74 crystals, none a known magnet or with a U, 83 quadrupole couplings lay typically 10% from the measured ones, but small ones can be far off, and in four salts with nearly degenerate d orbitals Fe's Mössbauer splittings were mostly 1.6 to 3 times too large."}, "notes": ["The gradients are for atoms at rest. Vzz is the tensor's principal value of largest size. A coupling is the size of eQVzz/h, for the isotope's tabulated quadrupole moment Q (Stone, IAEA, INDC(NDS)-0833, 2021). A site's number counts its element's sites in the structure's order.", "The gradients are those of the magnetic state, whose order, uneven filling of the orbitals or slight distortion can give a site a gradient or an asymmetry that the structure's symmetry forbids. Where it makes a site's atoms differ, the largest is given. An NQR line leaves out the hyperfine field of that order, which would split it.", "The remaining notes are on the crystal's structure and ground state.", "r²SCAN puts the magnetic metals Cr, Fe and Co too low in energy beside many of their compounds, so one that has been made can seem unstable, most of all where that element is among its competing phases.", "r²SCAN can give a metal moments that are too large, or that the real one lacks, and can choose the wrong order.", "r²SCAN's large moments on Cr made several metals' volumes over 5% too large in our tests."], "caution": "Some of these results are doubtful; see the notes after them.", "values": {"sites": {"Zr": {"Vzz_1e21_V_per_m2": 1.09, "asymmetry": 0.55, "isotope": "91Zr", "quadrupole_coupling_size_MHz": 4.63, "highest_NQR_line_MHz": 1.32}, "Cr1": {"Vzz_1e21_V_per_m2": 1.83, "asymmetry": 0.67, "Vzz_axis": "at 59° to its shortest bond (to Cr)", "isotope": "53Cr", "quadrupole_coupling_size_MHz": 6.63, "highest_NQR_line_MHz": 3.55}, "Cr2": {"Vzz_1e21_V_per_m2": -1.73, "asymmetry": 0.86, "Vzz_axis": "at 58° to its shortest bond (to Fe)", "isotope": "53Cr", "quadrupole_coupling_size_MHz": 6.26, "highest_NQR_line_MHz": 3.5}, "Fe": {"Vzz_1e21_V_per_m2": -3.4, "asymmetry": 0.57}}}, "structure": {"cell": {"a": 8.645, "b": 5.369, "c": 5.24, "beta": 126.79}, "sites": [["Zr", "4i", 0.374, 0, 0.1255], ["Cr", "2a", 0, 0, 0], ["Cr", "4f", 0.25, 0.25, 0.5], ["Fe", "2c", 0, 0, 0.5]], "relaxed_in": "r²SCAN", "starting_structure": "a calculated one from the Alexandria database"}, "ground_state": {"method": "r²SCAN", "program": "dft", "energy_above_hull_meV_per_atom": 124, "magnetic_order": "ferrimagnetic"}, "notes_on_the_results": {"notes": ["By Löwdin's projections, Cr1's d orbitals hold 5.09 electrons, and dxy + dx²−y² − (dxz + dyz)/2 − dz² is +0.03, with z along the axis of Vzz; Cr2's d orbitals hold 5.08 electrons, and dxy + dx²−y² − (dxz + dyz)/2 − dz² is −0.05, with z along the axis of Vzz. These counts move charge from anions to cations, so they compare only between sites with like neighbours, and to about 0.03 electron. A positive imbalance makes Vzz more positive, but uneven p orbitals, which aren't counted, often outweigh it.", "At Zr and Fe, a coarser mesh of k-points may change the gradient by up to a quarter, or by 0.04 × 10²¹ V/m² where it is small.", "Where the asymmetry is near 1, Vzz's sign and axis say little.", "The remaining notes are on the crystal's structure and ground state.", "The crystal's relaxation began in space group R-3m with 6 atoms in the primitive cell, and didn't keep that symmetry.", "An estimate puts this formula's other structure higher. It rests on a stored DFT result in the DFT code's r²SCAN.", "A non-collinear magnetic order, of which none was calculated, is likely to be lower."]}, "run_times": {"this_property": ["r²SCAN single point with electric field gradients, 2 runs (6 atoms, spin-polarised): 98 s (2,000 k-points) and 2.5 min (16×16×16 k-mesh) on 16 vCPUs (AMD EPYC).", "r²SCAN single point (6 atoms, 945 k-points, spin-polarised): 40 s on 16 vCPUs (AMD EPYC).", "Together these used 76 vCPU-minutes."]}}